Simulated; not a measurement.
{"formula": "C2H8BrN", "space_group": "C2/c", "property": "electric field gradients and quadrupole couplings", "method": {"name": "r²SCAN+rVV10", "program": "dft", "known_error": "In our tests on 74 crystals, 83 quadrupole couplings of various elements lay typically 10% from the measured ones, and within 25% four times in five, though small ones can be far off."}, "notes": ["The gradients are for atoms at rest. Vzz is the tensor's principal value of largest size. A coupling is the size of eQVzz/h, for the isotope's tabulated quadrupole moment Q (Stone, IAEA, INDC(NDS)-0833, 2021). A site's number counts its element's sites in the structure's order.", "Our tests had no ²H, and no ¹⁴N in a molecule. Where water or a CH₃, NH₃ or NH₄ group turns, a measured coupling is an average, and can be far smaller.", "The remaining notes are on the crystal's structure and ground state.", "In a crystal of molecules, the gap in r²SCAN+rVV10 was typically 35 to 45% narrower than by G₀W₀ in our tests."], "caution": "Some of these results are doubtful; see the notes after them.", "structure": {"cell": {"a": 13.714, "b": 5.362, "c": 13.204, "beta": 93.2}, "sites": [["C", "8f", 0.0669, 0.1734, 0.1373], ["C", "8f", 0.1354, 0.2131, 0.5675], ["H", "8f", -0.0049, 0.0877, 0.1401], ["H", "8f", 0.0632, 0.2978, 0.5661], ["H", "8f", 0.0745, 0.2609, 0.0638], ["H", "8f", 0.0783, 0.3094, 0.1981], ["H", "8f", 0.1465, 0.1195, 0.4959], ["H", "8f", 0.136, 0.1151, 0.719], ["H", "8f", 0.1916, 0.3538, 0.5826], ["H", "8f", 0.2115, 0.0532, 0.1515], ["N", "8f", 0.1419, 0.0249, 0.6498], ["Br", "8f", 0.1333, 0.3396, 0.8615]], "relaxed_in": "r²SCAN+rVV10", "starting_structure": "a measured one from the Crystallography Open Database"}, "values": {"sites": {"C1": {"Vzz_1e21_V_per_m2": 3.96, "asymmetry": 0.0}, "C2": {"Vzz_1e21_V_per_m2": 3.84, "asymmetry": 0.07}, "H1": {"Vzz_1e21_V_per_m2": 2.7, "asymmetry": 0.07, "isotope": "2H", "quadrupole_coupling_size_MHz": 0.186, "highest_NQR_line_MHz": 0.143}, "H2": {"Vzz_1e21_V_per_m2": 2.71, "asymmetry": 0.07, "isotope": "2H", "quadrupole_coupling_size_MHz": 0.187, "highest_NQR_line_MHz": 0.144}, "H3": {"Vzz_1e21_V_per_m2": 2.68, "asymmetry": 0.07, "isotope": "2H", "quadrupole_coupling_size_MHz": 0.185, "highest_NQR_line_MHz": 0.142}, "H4": {"Vzz_1e21_V_per_m2": 2.66, "asymmetry": 0.07, "isotope": "2H", "quadrupole_coupling_size_MHz": 0.183, "highest_NQR_line_MHz": 0.141}, "H5": {"Vzz_1e21_V_per_m2": 2.71, "asymmetry": 0.06, "isotope": "2H", "quadrupole_coupling_size_MHz": 0.187, "highest_NQR_line_MHz": 0.143}, "H6": {"Vzz_1e21_V_per_m2": 2.48, "asymmetry": 0.04, "isotope": "2H", "quadrupole_coupling_size_MHz": 0.171, "highest_NQR_line_MHz": 0.13}, "H7": {"Vzz_1e21_V_per_m2": 2.75, "asymmetry": 0.07, "isotope": "2H", "quadrupole_coupling_size_MHz": 0.19, "highest_NQR_line_MHz": 0.146}, "H8": {"Vzz_1e21_V_per_m2": 2.47, "asymmetry": 0.03, "isotope": "2H", "quadrupole_coupling_size_MHz": 0.171, "highest_NQR_line_MHz": 0.13}, "N": {"Vzz_1e21_V_per_m2": 2.34, "asymmetry": 0.95, "isotope": "14N", "quadrupole_coupling_size_MHz": 1.16, "highest_NQR_line_MHz": 1.14}, "Br": {"Vzz_1e21_V_per_m2": -4.54, "asymmetry": 0.24, "Vzz_axis": "at 89° to the line to its nearest atom, an H", "isotope": "79Br", "quadrupole_coupling_size_MHz": 33.9, "highest_NQR_line_MHz": 17.1}}}, "ground_state": {"method": "r²SCAN+rVV10", "program": "dft", "energy_above_hull_meV_per_atom": 85, "magnetic_order": "none"}, "notes_on_the_results": {"notes": ["By Löwdin's projections, Br's p orbital along the axis of Vzz holds 1.94 electrons, and the two across it 1.87 each on average. These counts move charge from anions to cations, so they compare only between sites with like neighbours, and to about 0.03 electron. In our tests an imbalance of under 0.2 electron followed the gradient poorly.", "Where the asymmetry is near 1, Vzz's sign and axis say little.", "The remaining notes are on the crystal's structure and ground state.", "Another structure of this formula, one from the Materials Project in space group P2_1/m, made of separate Br and C₂H₈N groups whose atoms are bonded differently, lies 38 meV per atom below the crystal."]}, "run_times": {"this_property": ["r²SCAN+rVV10 single point with electric field gradients (48 atoms, 80 k-points): 19 s on 16 vCPUs (Intel Xeon).", "r²SCAN+rVV10 single point (48 atoms, 80 k-points): 28 s on 16 vCPUs (Intel Xeon).", "Together these used 13 vCPU-minutes."]}}